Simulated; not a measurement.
{"formula": "YCo2B2", "space_group": "I4/mmm", "property": "surface energy and work function", "of": {"face": "(0 0 1)", "terminations": ["Y, with B at 1.46 Å beneath it as cut", "B, with 2 Co at 0.90 Å beneath it as cut"]}, "method": {"name": "r²SCAN on a slab", "program": "dft", "known_error": "In our r²SCAN tests, work functions were 0.2 eV too low on average and up to 0.7 (37 faces of 16 crystals), and five elements' mean surface energies within 21% of measurement; compounds' are untested."}, "notes": ["Those differ slightly, which adds to the error of any difference between the runs, and can by itself fail a check.", "The slab has no spin, so any moment that Co would take up at the face is left out.", "The surface stress is rough: in our test on one face of a metal, it went from 0.8 to 1.9 N/m with the mesh and the thickness.", "The cut breaks 32.1 Y–B (2.89 Å) and 32.1 Y–Co (2.94 Å) bonds per nm², for the two new faces together.", "The slab's two sides differ, so its energy and stress are their means, and any pair of numbers is in the order of the terminations.", "The slab is bare and stoichiometric. A learned potential (PET-OMat) chose its cut and starting positions, from which r²SCAN relaxed it, with its middle held. A reconstruction may have been missed, and no other thickness was tried."], "caution": "The crystal's structure or ground state is in some doubt; see the notes after the results.", "structure": {"cell": {"a": 3.531, "c": 9.425}, "sites": [["Y", "2a", 0, 0, 0], ["Co", "4d", 0, 0.5, 0.25], ["B", "4e", 0, 0, 0.3451]], "relaxed_in": "r²SCAN", "starting_structure": "a calculated one from the Materials Project", "slab": {"atoms": 15, "thickness_A": 14.1, "surface_cell": {"a": 3.53, "b": 3.53, "gamma": 90.0}}}, "values": {"mean_surface_energy_J_per_m2": 2.02, "work_function_eV": [3.37, 5.46], "mean_tensile_surface_stress_averaged_over_directions_N_per_m": -0.2, "outer_atoms_move_out_from_slab_middle_A": [{"Y": -0.15}, {"B": -0.22}]}, "ground_state": {"method": "r²SCAN", "program": "dft", "energy_above_hull_meV_per_atom": 0, "magnetic_order": "none"}, "notes_on_the_results": {"notes": ["Another cut of this face gives 2.11 J/m².", "The remaining notes are on the crystal's structure and ground state.", "Learned potentials relaxed some other structures of this formula and put them higher, and DFT didn't calculate them, so one may still be lower."]}, "run_times": {"this_property": ["The learned potential PET-OMat, first guess at the structure, which DFT may not use (5 atoms): 7 s on 4 vCPUs (AMD EPYC).", "The learned potential PET-OMat, screening and relaxations of candidate slabs, 3 runs (at most 112 atoms): from 30 s (1 face) to 2.3 min (12 faces) on 16 vCPUs, summing to 3.5 min.", "r²SCAN relaxation in a fixed cell, 4 runs (cell with vacuum): from 15 s (15 atoms, 121 k-points, 5 steps) to 41 s (30 atoms, 55 k-points, 5 steps) on 16 vCPUs (AMD EPYC), summing to 2.1 min.", "r²SCAN single point, 4 runs: from 27 s to 56 s (both of those: 5 atoms, 3,584 k-points) on 4 vCPUs (AMD EPYC), summing to 2.7 min.", "r²SCAN single point, 3 runs: from 16 s (10 atoms, 1,694 k-points) to 60 s (30 atoms, 128 k-points, cell with vacuum) on 16 vCPUs (AMD EPYC), summing to 1.9 min.", "r²SCAN single point (30 atoms, 121 k-points, cell with vacuum): 50 s on 16 vCPUs (AMD EPYC).", "Together these used 2.4 vCPU-hours.", "These runs were for 4 cuts of its faces together."]}}